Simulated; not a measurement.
{"formula": "Ba3Zn2(BO3)3F", "space_group": "Pnma", "property": "band gap under pressure", "method": {"name": "r²SCAN, from cells of slightly less and more volume with the shape and atoms relaxed, at 0 K", "program": "dft", "known_error": "In our tests of r²SCAN on nine mostly stiff crystals without moments, the gap's dE/d ln V was on average 1.0 eV from the measured one and its dE/dP 7 meV per GPa, though a soft crystal's error per GPa can be many times that."}, "notes": ["The remaining notes are on the crystal's structure and ground state.", "The gap in r²SCAN is typically 20 to 30% too narrow, by our tests."], "caution": "Some of these results are doubtful; see the notes after them.", "structure": {"cell": {"a": 8.126, "b": 17.39, "c": 7.137}, "sites": [["Ba", "4c", 0.1841, 0.25, 0.1371], ["Ba", "8d", 0.039, 0.1215, 0.6537], ["Zn", "8d", 0.0688, 0.5822, 0.909], ["B", "4c", 0.3083, 0.25, 0.5619], ["B", "8d", 0.2507, 0.0392, 0.0977], ["O", "4c", 0.2513, 0.25, 0.742], ["O", "8d", 0.0888, 0.5506, 0.6547], ["O", "8d", 0.1632, 0.0996, 0.0213], ["O", "8d", 0.1638, 0.6828, 0.9625], ["O", "8d", 0.1831, 0.5328, 0.115], ["F", "4c", -0.0054, 0.25, 0.4364]], "relaxed_in": "r²SCAN", "starting_structure": "a calculated one from the Materials Project"}, "values": {"gap_slope_with_pressure_meV_per_GPa": null, "gap_slope_with_log_volume_eV": null, "least_direct_gap_slope_with_log_volume_eV": null, "hydrostatic_bulk_modulus_GPa": null}, "ground_state": {"method": "r²SCAN", "program": "dft", "energy_above_hull_meV_per_atom": 10, "band_gap_eV": 4.21, "magnetic_order": "none"}, "notes_on_the_results": {"notes": ["Under pressure the cell's shape doesn't follow smoothly, so the numbers that follow may be far off, and don't count as results. With 2% less and more volume (steps of 0.02 in ln V), and the shape and atoms relaxed, the pressure changes by +1.17 and −0.85 GPa, which is a bulk modulus of 50.4 GPa. Each 1% of volume changes a by 0.94%, b by 0.18% and c by −0.12%. The r²SCAN gap changes by +100 meV when squeezed and by −89 meV when stretched. Those make no single slope, as the top of the valence bands moves to another k-point when squeezed. The squeezed side alone gives a dE/d ln V of −4.99 eV and the stretched side −4.45, and neither counts as a result. The least direct gap changes by +94 meV when squeezed and by −86 meV when stretched, so its dE/d ln V is −4.50 eV and its dE/dP is 89.4 meV per GPa.", "Its elastic constants didn't settle whether the structure is mechanically stable, and these results are for it with its symmetry kept."]}, "run_times": {"this_property": ["r²SCAN relaxation in a fixed cell, 8 runs (72 atoms, 48 k-points): from 69 s (5 steps) to 3.0 min (4 steps) on 16 vCPUs (Intel Xeon), summing to 16 min.", "r²SCAN single point with band energies, 3 runs (72 atoms, 12 k-points, bands at 35 k-points): 46 to 66 s each on 16 vCPUs (Intel Xeon), summing to 2.7 min.", "Together these used 5.1 vCPU-hours."]}}